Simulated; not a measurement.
{"formula": "La2ZnPtO6", "space_group": "P2_1/c", "property": "lattice thermal conductivity", "of": {"temperature_K": 600}, "method": {"name": "the phonons' Boltzmann equation with three-phonon, four-phonon and isotope scattering, and wave-like tunnelling between branches, on forces from r²SCAN", "program": "The DFT code, phono3py 4.13 and FourPhonon 1.3, with our own scripts for the force constants", "known_error": "In our test of r²SCAN near 300 K on 7 crystals with such strongly damped phonons, it was typically a factor of 1.4 from the measured value, and mostly too low."}, "notes": ["The crystal is taken as perfectly ordered, and any mixing of its elements on one kind of site, as in a solid solution, would usually lower the conductivity, and greatly if their masses differ widely.", "The conductivity is a mean over directions, for the perfect lattice as it is at 0 K, whether or not that survives to this temperature.", "The force constants were fitted to the forces in 70 randomly displaced supercells, with Born charges found by perturbation theory with r²SCAN.", "The strongest bonds set the cubic forces' share, which says little of a loosely held atom.", "The carriers' medians are weighted by the heat that each mode carries, and that of the free path needn't be the product of the other two. These medians follow whichever modes still carry the heat, so more scattering can raise them.", "Branches are counted from the lowest at each wavevector.", "The phonons' mesh has 315 wavevectors, and a listed mode's share of the heat is that of all its equivalent wavevectors together. The modes nearest Γ also stand for the longer waves that the mesh misses, so their shares, and those of the lowest frequencies, depend on the mesh.", "Tunnelling between branches is in the conductivity, and is left out of the shares of the heat and of the medians.", "The grains' walls are taken to scatter every phonon. The values by axis within one grain have the bulk crystal's tunnelling.", "Wavevectors q are in the reciprocal axes of the conventional cell.", "The values leave out spin–orbit coupling.", "The remaining notes are on the crystal's structure and ground state.", "The gap of an oxide of Zn, Cd, In or tetravalent Sn in r²SCAN is often half the real one."], "caution": "Some of these results are doubtful; see the notes after them.", "values": {"conductivity_W_per_m_K": 2.2, "conductivity_by_axis_W_per_m_K": {"a": 2.4, "b": 2.0, "c": 2.4}, "principal_conductivities_W_per_m_K": [2.0, 2.3, 2.4], "isotopically_pure_conductivity_W_per_m_K": 2.2, "conductivity_in_100_nm_grains_W_per_m_K": 1.9, "conductivity_by_axis_within_one_100_nm_grain_W_per_m_K": {"a": 2.0, "b": 1.8, "c": 2.1}, "frequency_below_which_heat_is_carried_in_100_nm_grains_cm-1": {"50%": 61, "90%": 276}, "percent_of_heat_by_the_lowest_three_branches_in_100_nm_grains": 65, "lattice_thermal_diffusivity_mm2_per_s": 0.72, "isochoric_heat_capacity_MJ_per_m3_K": 3.1, "heat_carriers": {"median_free_path_nm": 14, "median_speed_km_per_s": 2.5, "median_lifetime_ps": 5.5, "percent_of_heat_capacity_that_carries_half_the_heat": 0.59}, "frequency_below_which_heat_is_carried_cm-1": {"50%": 56, "90%": 163}, "percent_of_heat_by_frequency_cm-1": {"0 to 100": 79, "100 to 200": 12, "200 to 300": 1, "300 to 400": 2, "400 to 500": 1, "500 to 600": 5}, "percent_of_heat_by_branch": {"1": 21, "2": 23, "3": 27, "4": 3, "5": 4, "6": 1, "7 to 60": 21}, "modes_that_carry_the_most_heat": [{"branch": 3, "at": "q = (1/9, 0, −1/45)", "equivalent_wavevectors": 2, "frequency_cm-1": 40, "speed_km_per_s": 5.2, "lifetime_ps": 18, "percent_of_heat": 5.0}, {"branch": 3, "at": "q = (1/9, 0, −2/9)", "equivalent_wavevectors": 2, "frequency_cm-1": 44, "speed_km_per_s": 5.2, "lifetime_ps": 15, "percent_of_heat": 4.5}, {"branch": 3, "at": "q = (1/9, 1/7, −2/9)", "equivalent_wavevectors": 4, "frequency_cm-1": 62, "speed_km_per_s": 4.9, "lifetime_ps": 6.0, "percent_of_heat": 2.9}, {"branch": 3, "at": "q = (0, 1/7, 1/5)", "equivalent_wavevectors": 4, "frequency_cm-1": 62, "speed_km_per_s": 4.8, "lifetime_ps": 6.4, "percent_of_heat": 2.8}, {"branch": 3, "at": "q = (1/9, 1/7, −1/45)", "equivalent_wavevectors": 4, "frequency_cm-1": 58, "speed_km_per_s": 4.8, "lifetime_ps": 5.9, "percent_of_heat": 2.8}, {"branch": 3, "at": "q = (0, 1/7, 0)", "equivalent_wavevectors": 2, "frequency_cm-1": 39, "speed_km_per_s": 4.4, "lifetime_ps": 10.0, "percent_of_heat": 2.4}, {"branch": 3, "at": "q = (0, 0, 1/5)", "equivalent_wavevectors": 2, "frequency_cm-1": 46, "speed_km_per_s": 5.3, "lifetime_ps": 7.6, "percent_of_heat": 2.4}, {"branch": 2, "at": "q = (0, 0, 1/5)", "equivalent_wavevectors": 2, "frequency_cm-1": 25, "speed_km_per_s": 2.9, "lifetime_ps": 24, "percent_of_heat": 2.3}], "heat_capacity_weighted_anharmonic_linewidth_percent_of_frequency": 6.5, "cubic_forces_at_classical_thermal_displacements_percent_of_harmonic": 24, "four_phonon_percent_of_heat_carrying_phonons_scattering": 11, "tunnelling_percent_of_conductivity": 26}, "structure": {"cell": {"a": 5.591, "b": 5.7, "c": 9.703, "beta": 125.19}, "sites": [["La", "4e", 0.2607, 0.0494, 0.7495], ["Zn", "2a", 0, 0, 0], ["Pt", "2d", 0.5, 0, 0.5], ["O", "4e", 0.1648, 0.0213, 0.2525], ["O", "4e", 0.2553, 0.7037, 0.0464], ["O", "4e", 0.3462, 0.2106, 0.0475]], "relaxed_in": "r²SCAN", "starting_structure": "a calculated one from the Open Quantum Materials Database"}, "ground_state": {"method": "r²SCAN", "program": "dft", "energy_above_hull_meV_per_atom": 0, "magnetic_order": "none"}, "notes_on_the_results": {"notes": ["The direction of the lowest principal value lies along b.", "The conductivity would be 10% higher without four-phonon scattering, and unchanged in the relaxation-time approximation.", "Our own correction for the longest sound waves, which phono3py's mesh samples poorly, gives 12% of the conductivity.", "Tunnelling isn't calculated again for the mean values without four-phonon scattering, with one isotope of each element and in grains, but is held at 0.58 W/(m K).", "By the fitted force constants, the lowest optical mode at Γ is 77 cm⁻¹, with 77% of its kinetic energy on La and 13% on Pt; and the lowest mode of the waves that double the cell, at q = (0, 0, 1/2), is 54 cm⁻¹, moving the atoms mostly along a, with 54% of its kinetic energy on La, 24% on Pt and 13% on O.", "At 600 K its phonons are strongly damped. Heat then also shifts their frequencies, which is left out, and can change the value by a third or more.", "A separate calculation of its harmonic spectrum, by frozen waves, found no imaginary mode at its own wavevectors."]}, "run_times": {"this_property": ["Drawing of randomly displaced supercells: 2 s on 4 vCPUs (AMD EPYC).", "r²SCAN single point, 74 runs: from 11 s (60 atoms, 6 k-points) to 36 s (100 atoms, 6 k-points) on 16 vCPUs (AMD EPYC), summing to 24 min.", "r²SCAN DFPT permittivity and Born charges with their ground state (20 atoms, 75 k-points, further k-points of its own for the field's response): 26 s on 16 vCPUs (AMD EPYC).", "phono3py and FourPhonon, phonon Boltzmann transport with three-phonon scattering and randomly sampled four-phonon processes, after a fit of force constants to given forces (20 atoms, 315 three-phonon q-points): 5.0 min on 16 vCPUs (Intel Xeon).", "Together these used 7.8 vCPU-hours."]}}